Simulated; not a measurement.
{"formula": "SrCaMgF6", "space_group": "P-31c", "property": "electronic permittivity and Born charges", "method": {"name": "HSE06 perturbation theory, with the ions held, on the structure from r²SCAN", "program": "dft", "known_error": "In our tests of HSE06 on 19 crystals without moments, the electronic permittivity was typically 2% from the measured one, and at worst 35% too low."}, "notes": ["The indices and the reflectance, at normal incidence, hold well below the gap and above the vibrations, and the polarisability is by Clausius and Mossotti's relation. A single permittivity is a mean over directions, and the single index and the reflectance follow from the mean electronic permittivity. The principal indices are listed lowest first, and the birefringence is their spread.", "Tensors have x along a and y in the plane of a and b, and a Born tensor is that of the atom at its site's listed position, with a row for each direction of the field.", "The structure's stability wasn't tested in HSE06.", "The remaining notes are on the crystal's structure and ground state.", "The gap of a halide in r²SCAN is typically 25 to 35% too narrow, by our tests."], "structure": {"cell": {"a": 5.596, "c": 10.064}, "sites": [["Sr", "2b", 0, 0, 0], ["Ca", "2c", "1/3", "2/3", 0.25], ["Mg", "2d", "2/3", "1/3", 0.25], ["F", "12i", 0.0335, 0.372, 0.6405]], "relaxed_in": "r²SCAN", "starting_structure": "a calculated one from the Alexandria database"}, "values": {"electronic_permittivity": 1.94, "refractive_index": 1.39, "principal_refractive_indices": [1.381, 1.399, 1.399], "birefringence": 0.018, "reflectance_below_the_gap": 0.027, "electronic_polarisability_Å3_per_formula_unit": 7.78, "electronic_permittivity_tensor": [[1.96, 0, 0], [0, 1.96, 0], [0, 0, 1.91]], "born_charges_e": [{"site": "Sr", "mean": 2.39, "tensor": [[2.36, 0.04, 0], [-0.04, 2.36, 0], [0, 0, 2.46]]}, {"site": "Ca", "mean": 2.26, "tensor": [[2.39, 0, 0], [0, 2.39, 0], [0, 0, 2.01]]}, {"site": "Mg", "mean": 1.99, "tensor": [[2.06, 0, 0], [0, 2.06, 0], [0, 0, 1.84]]}, {"site": "F", "mean": -1.11, "tensor": [[-1.16, 0.01, 0.17], [0.01, -1.11, -0.24], [0.17, -0.24, -1.05]]}]}, "ground_state": {"method": "r²SCAN", "program": "dft", "energy_above_hull_meV_per_atom": 79, "magnetic_order": "none"}, "run_times": {"this_property": ["HSE06 single point (18 atoms, 12 k-points): 16 s on 16 vCPUs (Intel Xeon).", "HSE06 DFPT permittivity and Born charges with their ground state (18 atoms, 12 k-points, further k-points of its own for the field's response): 52 s on 16 vCPUs (Intel Xeon).", "Together these used 18 vCPU-minutes."]}}